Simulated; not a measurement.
{"what": "Modifying a surface, as before an etch: added HCl, on a rearranged form of bare β-Ga₂O₃(010)", "coverage": "14 HCl molecules in the cell, which is 10.2 per nm², or 7 for each (1×1) cell of the unreconstructed face", "series": "The coverage changes, through 1, 4, 7, 10, 14 and 21 in the cell.", "method": "Plane-wave PAW DFT in our DFT code, with a smooth cutoff centred on 570 eV, a Γ-centred 2×2 mesh, a dipole correction, and Gaussian smearing of 0.02 eV, extrapolated to zero. Slabs and gases were relaxed in r²SCAN+rVV10. RPBE, rev-vdW-DF2 and HSE06 are single points on the r²SCAN+rVV10 structures and lattice, and of those only rev-vdW-DF2 has dispersion. The cell keeps the untreated lattice, so a modified layer can be strained. Energies have no zero-point, thermal or spin–orbit terms, and none is a barrier. Each slab's energy had a search for lower electronic states, spin-polarised ones included (a lighter one in HSE06). Each gas is the lowest of a few shapes, in each functional's own lowest spin, which needn't be the measured ground state.", "starting_surface": "Ga₄₈O₇₂, over 137.4 Å². The slab was cut from the bulk crystal, with 6 planes, of which the lowest 2 are held. Its back is bare and relaxed. All that, and any count in its name, describes the surface as it was first made. A further search with nothing added, on learned potentials and then in DFT, found a rearranged form, which is the start here. Its energy against the first, in eV a cell, is -1.19 in r²SCAN+rVV10, -2.11 in RPBE and -1.30 in rev-vdW-DF2. Back bonds broken: 10 Ga–O. New ones: 14 Ga–O. Atoms other than H, N, O, S and halogens that lie over 1.2 Å from the first places that they best match: 4 Ga (up to 4.7 Å). Its top, from which heights count, lies 1.4 Å above the first form's. A real surface needn't have this form.", "search": "Basin hopping with short anneals, on the learned potentials PET-MAD-XS and PET-MAD-S (1.6), which have no spin, tried 14,225 structures, with the added atoms on the surface, in its bonds and beneath it. From the lowest, 400 more were tried on another learned potential. The lowest from a search that began on the surface as it was first made was a start and a candidate too. The lowest structures at a neighbouring coverage (after a further search) and with other added elements were also tried here, first on a learned potential. The structure shown was missed by this coverage's own search, and made from the lowest with another element in the added one's place. The surface's own atoms could move, but none was added or lost. A structure didn't count if a molecule had come off (but for a hydride that hydrogen bonds hold), if two like added atoms had bonded, if one lay among the held atoms, or if it stood over 6 Å above the starting top. DFT calculated 22 of them and relaxed 18, with PET-MAD-S choosing the optimiser's steps. The lowest in this cell needn't be the real surface's form, nor one that it can reach.", "known_errors": "This surface's values haven't been checked against measurements. On elemental metals, r²SCAN+rVV10 overbound 14 measured adatoms by a mean 12% of their bonds (0.41 eV), and RPBE erred by 5%. Against nine measured enthalpies of reactions among main-group gases, the bare electronic energies were off by a mean 2% (0.16 eV) in r²SCAN+rVV10, 8% in RPBE, 5% in rev-vdW-DF2 and 2% in HSE06. Against four of tungsten's fluorides, which also lack spin–orbit coupling, r²SCAN+rVV10 overbound by a mean 7% (0.9 eV). Removal energies haven't been checked against measurements, and aren't etch rates. They can jump by several eV between coverages, with how well the hole heals. Of about 1,600 whose remaining atoms another calculation also reached, a fifth were over 10% lower with the rest in its lowest known form. RPBE's removal energies can be far below the others'. In one test each on Si, TiN and HfO₂, relaxing the slabs in RPBE at its own volume raised them by 1, 5 and 19% (up to 0.65 eV), which closed under a fifth of that difference. A second search, twice as hard and from another seed, ended over 0.05 eV a cell above or below the first in 3 of 78 plain overlayers, and in 33 of 76 rebuilt layers. Those 33 differed by a median 3% of the mean reaction energy (0.04 eV), and four by over 10%. On the same structures and one k-point, VASP differed from our DFT code by a mean 0.7% in both 173 reaction energies (0.01 eV) and 100 removal energies (0.03 eV). Lower structures can still have been missed. A rebuilt layer's shift of levels depends on the structure that its search ended in, which all the methods share. In 76 such layers a second search moved it by a mean 22% (0.24 eV) in r²SCAN+rVV10, and by up to 2 eV, with a change of sign. It moved 78 plain overlayers' shifts by a mean 4%, and seven of those by 0.05 to 0.5 eV.", "lowest_structure_in_r²SCAN+rVV10": "Back bonds broken in the cell: 14. Added atoms that lie beneath a neighbour, other than H on N, O or a halogen: 2. Atoms other than H, N, O, S and halogens that lie over 1.2 Å from the starting places that they best match: 4 Ga (up to 4.3 Å; 3 lifted by over 1.5 Å, and at most 3.4). Still whole: 0 of the 14 HCl. New bonds among the surface's own atoms: 3 Ga–O. These changes count from the rearranged start. Of the back bonds of the surface as it was first made it breaks fewer (9), so some may only undo that rearrangement. Formed, and still on the surface: 1 H₂O (1 bonded to an atom of the surface).", "reaction_energies_eV (negative is downhill)": [{"reaction": "HCl(g) → HCl(surface, split or whole)", "mean_from_the_starting_surface": {"r²SCAN+rVV10": -1.61, "RPBE": -0.94, "rev-vdW-DF2": -1.42, "HSE06": -1.35}, "methods_on_its_sign": "they agree", "mean_from_10_to_14_in_the_cell": {"r²SCAN+rVV10": -0.73, "RPBE": -0.5, "rev-vdW-DF2": -0.72, "HSE06": -0.6}}], "taking_off_an_atom": {"about": "The energy to take one atom of the surface into the gas, alone or with ligands from within 5 Å. PET-MAD-S ranked up to 12 unlike atoms that have enough within that reach, mostly with only their own and the nearest others, and DFT relaxed what the easiest of those left behind. That had no further search, so each value is an upper bound on its reaction's energy in this cell. A lone atom was taken from a modified site. Bonds and moves are net changes, since a like atom can drop into the hole. Only these products were tried.", "from_this_surface": [{"leaves_as": "GaCl₃(g)", "its_unpaired_electrons_in_r²SCAN+rVV10": 0, "energy_eV": {"r²SCAN+rVV10": 1.28, "RPBE": -0.04, "rev-vdW-DF2": 1.12, "HSE06": 0.48}, "methods_on_the_sign": "they disagree, though the two with dispersion agree", "bonds_cut": {"Ga–Cl": 1}, "its_ligands": "It had 3 of its 3 ligands already.", "atoms_tried": 6, "largest_move_of_the_rest_Å": 1.1}, {"leaves_as": "H₂O(g)", "its_unpaired_electrons_in_r²SCAN+rVV10": 0, "energy_eV": {"r²SCAN+rVV10": 1.62, "RPBE": 0.66, "rev-vdW-DF2": 1.34, "HSE06": 1.22}, "methods_on_the_sign": "they agree", "bonds_cut": {"O–H": 1, "Ga–O": 2}, "its_ligands": "It had 1 of its 2 ligands, and took 1 from other atoms.", "atoms_tried": 12, "largest_move_of_the_rest_Å": 2.51, "with_the_rest_in_its_lowest_known_form": {"about": "Another calculation reached a lower structure of the remaining atoms, by taking H₂O off the surface with added HCl (14 in the cell), in another structure of that surface. Getting there from this one may take several hops, which weren't calculated.", "energy_eV": {"r²SCAN+rVV10": 1.17, "RPBE": 2.21, "rev-vdW-DF2": 1.4, "HSE06": 1.52}}}]}, "the_modified_layer": {"about": "All in r²SCAN+rVV10, as means over each group. For the surface's own atoms, two numbers are the values before and after the modification. Bonds are judged by distance. A back bond joins two of the starting surface's atoms, other than H and terminal groups, and counts as broken once it's 25% longer or another atom has gone into it. ICOHP (more negative for a stronger covalent bond, and not a bond energy) and the bond order ICOBI come from our DFT code's own, still provisional projection, and compare only between bonds of the same elements. Bader's charges are left out where their basins are in doubt. Löwdin's depend on the projection, and show only trends.", "added_atoms": [{"atoms": "11 Cl, bonded to 1 Ga", "height_over_those_Å": 1.17, "Bader_charge_e": -0.6, "Löwdin_charge_e": -0.25, "Cl–Ga": {"length_Å": 2.19, "range_Å": [2.1, 2.42], "ICOHP_eV": -6.53, "ICOBI": 0.83}}, {"atoms": "1 Cl, bonded to 2 Ga", "height_over_those_Å": 0.4, "Bader_charge_e": -0.57, "Löwdin_charge_e": -0.11, "Cl–Ga": {"length_Å": 2.325, "range_Å": [2.27, 2.38], "ICOHP_eV": -4.56, "ICOBI": 0.58}}, {"atoms": "1 Cl, bonded to 2 Ga, with at least one of those over 0.6 Å above it", "height_over_those_Å": 0.11, "Bader_charge_e": -0.62, "Löwdin_charge_e": -0.18, "Cl–Ga": {"length_Å": 2.381, "range_Å": [2.33, 2.43], "ICOHP_eV": -4.14, "ICOBI": 0.5}}, {"atoms": "1 Cl, bonded to 1 Ga, with at least one of those over 0.6 Å above it", "height_over_those_Å": -0.74, "Bader_charge_e": -0.61, "Löwdin_charge_e": -0.27, "Cl–Ga": {"length_Å": 2.202, "ICOHP_eV": -5.99, "ICOBI": 0.77}}, {"atoms": "14 H, bonded to 1 O", "height_over_those_Å": 0.56, "Bader_charge_e": 0.62, "Löwdin_charge_e": 0.39, "H–O": {"length_Å": 0.983, "range_Å": [0.97, 1.02], "ICOHP_eV": -8.98, "ICOBI": 0.72}}], "lowest_and_highest_added_atom_over_the_starting_top_Å": [-2.76, 3.55], "mean_distance_to_the_nearest_like_added_atom_Å": {"H": 2.39, "Cl": 3.54}, "the_surface's_atoms": [{"atoms": "4 Ga, bonded to 1 Cl of the added atoms", "rise_Å": 0.15, "Bader_charge_e": [1.95, 1.95], "change_of_Löwdin_charge_e": -0.15, "back_bonds_an_atom": {"before": 4.8, "kept": 4.0, "broken": 0.8, "new": {"O": 0.2}}, "kept_back_bonds": {"to": "O", "length_Å": [1.961, 1.963], "ICOHP_eV": [-4.69, -4.61], "ICOBI": [0.499, 0.461]}}, {"atoms": "1 Ga, bonded to 2 Cl of the added atoms", "rise_Å": 0.06, "Bader_charge_e": [1.95, 1.95], "change_of_Löwdin_charge_e": -0.21, "back_bonds_an_atom": {"before": 5.0, "kept": 4.0, "broken": 1.0}, "kept_back_bonds": {"to": "O", "length_Å": [2.022, 1.973], "ICOHP_eV": [-4.02, -4.41], "ICOBI": [0.428, 0.437]}}, {"atoms": "2 lifted Ga, bonded to 3 Cl of the added atoms", "rise_Å": 2.17, "Bader_charge_e": [1.88, 1.73], "change_of_Löwdin_charge_e": -0.39, "back_bonds_an_atom": {"before": 4.0, "kept": 1.0, "broken": 3.0}, "kept_back_bonds": {"to": "O", "length_Å": [1.829, 1.896], "ICOHP_eV": [-6.73, -4.94], "ICOBI": [0.783, 0.526]}}, {"atoms": "1 lifted Ga, bonded to 4 Cl of the added atoms", "rise_Å": 3.43, "Bader_charge_e": [1.93, 1.65], "change_of_Löwdin_charge_e": -0.52, "back_bonds_an_atom": {"before": 4.0, "kept": 0.0, "broken": 4.0}}, {"atoms": "12 O, bonded to 1 H of the added atoms", "rise_Å": -0.13, "Bader_charge_e": [-1.28, -1.29], "change_of_Löwdin_charge_e": 0.06, "back_bonds_an_atom": {"before": 2.8, "kept": 1.8, "broken": 0.9, "new": {"Ga": 0.2}}, "kept_back_bonds": {"to": "Ga", "length_Å": [1.909, 1.91], "ICOHP_eV": [-5.57, -5.17], "ICOBI": [0.6, 0.511]}}, {"atoms": "1 O, bonded to 2 H of the added atoms", "rise_Å": -1.67, "Bader_charge_e": [-1.21, -1.28], "change_of_Löwdin_charge_e": 0.13, "back_bonds_an_atom": {"before": 2.0, "kept": 0.0, "broken": 2.0, "new": {"Ga": 1.0}}}], "broken_back_bonds_in_the_cell": 14}, "levels_eV": {"about": "The edges are the highest filled and lowest empty levels on the mesh, from the vacuum over the top face. The whole slab's are often states of its untreated back, so the upper half's take only levels with a third or more of their weight above about the starting slab's middle, and can jump by 1 eV or more as a level crosses that share. They are a thin slab's, which may be surface states, and aren't the bulk's ionisation energy or electron affinity.", "edges": {"r²SCAN+rVV10": {"before": {"whole_slab": [-7.34, -5.38], "upper_half": [-7.34, -4.66]}, "after": {"whole_slab": [-7.76, -5.57], "upper_half": [-8.44, -4.33]}}, "HSE06": {"before": {"whole_slab": [-8.12, -5.04], "upper_half": [-8.12, -4.31]}, "after": {"whole_slab": [-8.63, -5.26], "upper_half": [-9.08, -4.0]}}}, "rise_of_the_vacuum_level_over_the_held_atoms'_potential": {"r²SCAN+rVV10": 0.28, "RPBE": 0.36, "rev-vdW-DF2": 0.22, "HSE06": 0.32}}, "other_structures": {"others_that_r²SCAN+rVV10_relaxed_to_within_0.01_to_0.2_eV_a_cell": 0, "some_with_other_sites_or_bonds (which needn't be the next lowest)": [{"r²SCAN+rVV10_energy_above_this_one_eV_a_cell": 0.39, "added_atoms": "14 H bonded to 1 O; 10 Cl bonded to 1 Ga; 2 Cl bonded to 2 Ga; 2 Cl bonded to 2 Ga, with at least one of those over 0.6 Å above it. Broken bonds of the surface's own: 10."}, {"r²SCAN+rVV10_energy_above_this_one_eV_a_cell": 4.76, "added_atoms": "12 Cl bonded to 1 Ga; 12 H bonded to 1 O; 2 Cl bonded to 1 H; 2 H bonded to 1 Cl. Broken bonds of the surface's own: 0."}]}, "structure": {"about": "Relaxed in r²SCAN+rVV10, in Cartesian Å, and without its 60 deepest atoms.", "cell": [[11.595, 0.0, 0.0], [-2.913, 11.854, 0.0], [0.0, 0.0, 27.0]], "added": ["Cl 4.57 9.09 14.70", "Cl 3.26 2.66 14.25", "Cl 8.90 5.48 13.78", "Cl 6.93 2.26 13.73", "Cl 5.43 5.49 13.44", "Cl 1.88 5.73 12.77", "Cl 2.19 10.79 12.48", "Cl 5.69 11.30 12.06", "Cl -0.84 7.98 11.66", "Cl 1.50 0.11 11.65", "Cl 7.30 7.83 11.44", "Cl 4.00 8.09 11.36", "H 4.36 2.93 11.23", "Cl 10.68 3.64 11.14", "H 6.86 3.28 10.96", "H 2.45 6.12 10.56", "H 8.51 6.33 10.51", "H 2.16 1.66 10.50", "H -0.21 5.62 10.47", "H 6.31 5.49 10.44", "H 8.41 9.36 10.40", "H 2.64 10.53 10.39", "H 8.59 1.48 10.32", "H 5.97 10.28 10.28", "Cl 5.67 1.71 10.07", "H 3.62 10.96 9.13", "H 4.51 0.54 8.86", "H 9.02 0.03 8.40"], "others": ["Ga 7.40 4.21 13.05", "Ga 3.51 4.35 13.01", "Ga 4.15 9.91 12.80", "O 3.86 3.77 11.25", "O 7.41 4.07 11.15", "Ga -1.33 10.87 9.80", "Ga 8.92 3.91 9.74", "O 5.78 5.89 9.72", "O 2.84 5.81 9.72", "Ga 5.76 7.87 9.70", "O 8.81 5.87 9.70", "O 2.33 2.17 9.68", "O 0.16 6.03 9.66", "O 8.72 9.85 9.61", "Ga -0.14 7.97 9.59", "Ga 3.00 3.94 9.55", "O 8.60 2.04 9.53", "O 0.15 9.85 9.52", "O 2.94 10.29 9.48", "O 5.93 9.75 9.46", "Ga 2.91 7.02 8.28", "O 1.37 8.02 8.27", "Ga -0.01 4.88 8.22", "Ga 8.70 6.97 8.22", "Ga 5.82 4.81 8.21", "O 7.38 3.83 8.21", "O -1.55 11.84 8.21", "Ga 7.36 9.92 8.21", "Ga 7.20 1.85 8.20", "O 4.54 7.78 8.20", "Ga 1.50 10.01 8.19", "O 7.14 7.93 8.16", "O 4.46 11.84 8.16", "O 7.08 11.84 8.15", "O 10.00 4.00 8.13", "O 4.19 3.95 8.12", "O 1.56 3.88 8.11", "O -1.30 7.86 8.10", "O 4.16 0.08 8.07", "Ga 1.46 1.86 8.04", "O 2.83 5.99 6.73", "O 2.74 9.91 6.71", "O 0.13 1.96 6.71", "O 5.85 5.86 6.70", "O 0.08 5.91 6.70", "O 5.95 2.02 6.69", "O 8.63 5.95 6.69", "O 8.55 9.89 6.69", "Ga 4.36 10.80 6.67", "Ga 10.13 1.05 6.65", "Ga -1.46 10.80 6.65", "Ga 5.70 7.78 6.63", "O 0.11 9.79 6.63", "O 8.58 2.08 6.63", "Ga 8.79 4.04 6.62", "O 5.91 9.75 6.62", "O 2.77 2.09 6.62", "Ga -0.12 7.82 6.58", "Ga 2.97 4.10 6.58", "Ga 4.38 1.13 6.57"]}, "run_times": ["r²SCAN+rVV10 relaxation of the starting surface in our DFT code, with other functionals' single points, 2 runs (120 atoms): 892 to 924 s each on 16 vCPUs (AMD EPYC, Intel Xeon 6975P-C).", "r²SCAN+rVV10 relaxations of a gas in our DFT code, with other functionals' single points, 3 runs (2 to 4 atoms): 89 to 800 s each on 8 vCPUs (AMD EPYC).", "relaxations with the treatment undone, on the learned potential PET-MAD-S (1.6): 28 s on 16 vCPUs (AMD EPYC 9755).", "HSE06 single points in our DFT code, from r²SCAN+rVV10's states (120 atoms): 2,570 s on 32 vCPUs (Intel Xeon).", "basin hopping on the learned potentials PET-MAD-XS and PET-MAD-S (1.6), 5 runs (148 atoms): 3,072 to 10,163 s each on 16 vCPUs (AMD EPYC, Intel Xeon).", "random changes to structures, with no calculation, 2 runs: 10 to 13 s each on 4 vCPUs (AMD EPYC).", "relaxations with a learned potential, and not DFT, 5 runs (148 atoms): 2 to 31 s each on one shared H100.", "r²SCAN+rVV10 relaxations of a coverage's candidates in our DFT code, with other functionals' single points, 2 runs (148 atoms): 1,340 to 13,575 s each on 16 vCPUs (Intel Xeon, Intel Xeon 6975P-C).", "r²SCAN+rVV10 relaxations of the surfaces that products leave behind, in our DFT code, with other functionals' single points (144 atoms): 1,599 s on 16 vCPUs (AMD EPYC).", "HSE06 single points in our DFT code, from r²SCAN+rVV10's states (148 atoms): 116 s on one H100."]}